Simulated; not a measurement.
{"formula": "C3H10Mn2N2Se2", "space_group": "Cmc2_1", "property": "Bader charges", "method": {"name": "r²SCAN+rVV10, with Bader's analysis of the density", "program": "our DFT code", "known_error": "In our tests on over 100 crystals, our DFT code's and VASP's mean charges of an element differed by 0.01 e in the median, and by about 0.3 e at most, in perchlorates, where our DFT code's match a calculation with all the electrons."}, "notes": ["Sites are numbered by element in the order of the structure's list, and are given only where an element's atoms differ by 0.05 e or more.", "A Bader charge is not an oxidation state: in a salt it's usually smaller, and in an alloy it also counts how the atoms share the space.", "Our own script averages the atoms' charges, and gives any maximum of the density on a bond between two like atoms of a non-metal or metalloid to those atoms.", "The remaining notes are on the crystal's structure and ground state.", "Without a U, the gap in r²SCAN+rVV10 of a compound with moments on an open d shell can be several times too narrow.", "r²SCAN+rVV10 can choose the wrong magnetic order, or give one to a crystal that really has none."], "caution": "The crystal's structure or ground state is in some doubt; see the notes after the results.", "structure": {"cell": {"a": 20.244, "b": 6.594, "c": 6.54}, "sites": [["N", "8b", 0.1247, 0.1946, 0], ["H", "4a", 0, 0.0116, 0.0043], ["H", "4a", 0, 0.2136, 0.182], ["H", "8b", 0.0608, 0.4311, 0.93], ["H", "8b", 0.0611, 0.231, 0.7531], ["H", "8b", 0.1293, 0.0405, -0.0137], ["H", "8b", 0.1278, 0.2256, 0.1532], ["Mn", "8b", 0.2101, 0.3426, 0.8643], ["C", "4a", 0, 0.1775, 0.0181], ["C", "8b", 0.0614, 0.2655, 0.9168], ["Se", "8b", 0.184, 0.3026, 0.4881]], "relaxed_in": "r²SCAN+rVV10", "starting_structure": "a measured one from the Crystallography Open Database"}, "values": {"mean_charges_e": {"N": -1.2, "H": 0.17, "Mn": 1.16, "C": 0.23, "Se": -1.16}, "charges_of_unlike_sites_e": {"H1": -0.01, "H2": -0.01, "H3": 0.02, "H4": 0.02, "H5": 0.41, "H6": 0.41, "C1": 0.01, "C2": 0.35}, "mean_basin_volumes_Å3": {"N": 13.6, "H": 6.2, "Mn": 14.5, "C": 8.1, "Se": 36.0}}, "ground_state": {"method": "r²SCAN+rVV10", "program": "our DFT code", "energy_above_hull_meV_per_atom": 57, "magnetic_order": "antiferromagnetic"}, "notes_on_the_results": {"notes": ["The remaining notes are on the crystal's structure and ground state.", "A non-collinear magnetic order, of which none was calculated, is likely to be lower."]}, "run_times": {"this_property": ["Our DFT code, r²SCAN+rVV10 single point with Bader charges (38 atoms, 120 k-points, spin-polarised): 82 s on 16 vCPUs (AMD EPYC)."]}}